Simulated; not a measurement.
{"property": "core-level binding energies and their shifts (XPS)", "surface": "bare RuAl(110)", "species": "Ru(C6H6)(chd) ((benzene)(1,3-cyclohexadiene)ruthenium), after a reaction on the surface. It is split into C12H13Ru (bonded to the surface's Al and Ru) and H (bonded to the surface's Ru). Within the adsorbate 3 Ru–C and 1 C–H bonds opened.", "structure_from": "r²SCAN+rVV10 in our DFT code relaxed it, after a search with a learned potential. That search was for the whole adsorbate and met this product on the way, so other products may lie lower, and the barrier to it wasn't calculated. In that functional it lies at -3.42 eV from the clean slab and the free adsorbate.", "series": ["Core levels of the products of the adsorption of compounds of Ru on bare RuAl(110), changing the ligands"], "slab": "The slab was cut from the bulk crystal, with 4 atomic layers. The lowest 2 are held at the bulk's places. Here its cell has 33 Ru, 32 Al, 12 C and 14 H in all, on 1.00 nm², which makes 1.00 of the added species per nm².", "definition": "A binding energy is the energy that takes one electron out of that atom's core shell, with the other electrons relaxed and the nuclei held, as in the main line of an X-ray photoelectron spectrum (XPS). It counts from the Fermi level. For a shift from a gas, the clean face's work function is added. A shift is this line less the other, so that a positive one is a higher binding energy. Its initial-state part is the change in the depth of the shell's Kohn–Sham level without a hole, and its final-state part is the rest, which is negative where the hole is better screened. Satellites, multiplets and vibrations are left out.", "method": "Plane-wave PAW DFT in VASP 6.6.1, in r²SCAN, RPBE and PBEsol, all on that one structure, with a cutoff of 450 eV, real-space projectors, Gaussian smearing of 0.15 eV, a Γ-centred 3×3 mesh, and the Coulomb kernel cut off across the vacuum. The PAW files are Ru, Al_GW, C and H. Each energy is the difference of two self-consistent total energies, with and without the hole (ΔSCF). The hole is spherical and has no spin, and the rest of the core is frozen. The runs have no spin. The electron goes to the Fermi level. Our own classical correction, for a charge and its mirror image with the calculated dipole, takes out the repulsion of the hole's periodic images. Charges are Bader's, from critic2, and count the hole's own. They're only a rough guide to a shift, since a hole makes its atom's basin swell, and the border between two atoms of one element moves easily. So a species' gain of Bader electrons overstates what the hole draws from the slab, most of all where its atom is bonded to the surface. A bond here is a distance within about 0.4 Å of the sum of two covalent radii.", "scale": "The calculation gives only differences, so each functional is made to match one measured line of each element, which no shift depends on: Ru 3d5/2 at 280 eV from the Fermi level in ruthenium (as given by the X-Ray Data Booklet); C 1s at 290.84 eV in CH4 gas (as given by Wang and Chong, 2025); Al 2p3/2 at 72.7 eV from the Fermi level in aluminium (as given by Preobrajenski et al., 2021).", "known_errors": "Our lab check was on faces of metals, clean and with atoms or small molecules. r²SCAN missed 19 measured shifts of the substrate's own top atoms by 0.07 eV on average, or 20% of their mean size (RPBE by 0.06 eV and PBEsol by 0.06 eV), and by 0.1 at most, and had the right sign in 15 of the 15 of 0.2 eV or more. It missed 34 binding energies by 0.20 eV on average, or 0.05% (RPBE by 0.26 eV and PBEsol by 0.27 eV), and by 0.7 at most. In a change of those from one species or surface to another it missed by 0.29 eV, or 23% of the changes' mean size. That met our own marks. It had no case like this one, with such a species on this sort of substrate, so these values' errors may be larger. A transition metal's own line in a compound is less sure: r²SCAN missed 6 measured shifts of Ti, Cr, Fe and Co between gases by 0.45 eV on average, or 18% (HSE06 by 0.30 eV). The scale of Ru and Al is set in a metallic crystal, and carries over to other materials less well. On such scales r²SCAN's binding energies of gases were off from measurements by -0.1 to +0.1 eV for Sn, -1.2 to -0.3 eV for Ti, -1.1 to -0.3 eV for Cr, +0.3 to +0.4 eV for Fe and +0.2 to +0.9 eV for Co (at most 0.3%), and no other element was tested. A distance between such a line and another element's has that error too, and shifts between like compounds should be surer. On the molecules by which we chose the PAW files, r²SCAN's shifts differed on average from those of all-electron PySCF, whose whole core relaxes, by 0.34 eV for Ru (5%; 3 molecules; 0.07 eV in the final-state part alone), 0.05 eV for C (1%; 10 molecules; 0.03 eV in the final-state part alone) and 0.15 eV for Al (6%; 6 molecules; 0.09 eV in the final-state part alone). In tests on Al, Cu or Ru, a line moved by 0.02 eV on average and 0.07 at most with the holes twice as far apart, at the same coverage (6 holes, in PBEsol); by 0.01 eV on average and 0.02 at most with a finer k-mesh (6 holes, in PBEsol); by 0.04 eV on average and 0.14 at most with a cutoff of 600 eV and exact projectors (6 holes, in r²SCAN). At the top of a tall species the holes' distance moved one by 0.11 eV. No thicker slab of a metal was tested. No shift of a surface species from a free molecule was checked against measurements, and such a one also has the error of the face's vacuum level. The lines are for this coverage, and include the field of the species in the other cells. In three PBEsol tests outside metals, a quarter of the coverage moved a line by 0.14 to 0.37 eV, or 14 to 27% of the species' change to the vacuum level. A line also depends on its structure: bonds 0.02 Å shorter moved one molecule's Hf 4f by 0.22 eV.", "substrate": {"about": "Its own lines are of a hole in a supercell of 128 atoms of the bulk crystal, at the slab's calculated lattice. The scales' crystals have lattices of their own, so even a pure metal's line can differ a little from the one that sets its scale.", "binding_energy_eV": {"Ru 3d5/2": {"r²SCAN": 278.67, "RPBE": 278.71, "PBEsol": 278.68}, "Al 2p3/2": {"r²SCAN": 71.62, "RPBE": 71.71, "PBEsol": 71.67}}, "clean_face's_work_function_eV": {"r²SCAN": 4.75, "RPBE": 4.58, "PBEsol": 4.8}, "work_function_with_the_species_in_r²SCAN_eV": 3.5}, "lines": [{"line": "Ru 3d5/2", "atom": "Ru1", "which_is": "Ru in C12H13Ru, bonded to 7 C, and to 2 Al and Ru of the surface", "atoms_like_it_with_itself": 1, "bond_lengths_ang": {"C": "2.09 to 2.27", "surface Al": [2.56, 2.73], "surface Ru": [3.01]}, "height_over_the_clean_face's_outermost_heavy_atom_ang": 2.2, "binding_energy_eV": {"r²SCAN": 279.84, "RPBE": 279.84, "PBEsol": 279.79}, "shifts": [{"from": "the substrate's own line", "eV": {"r²SCAN": 1.18, "RPBE": 1.13, "PBEsol": 1.1}, "initial-state_part_in_r²SCAN_eV": 0.97, "final-state_part_in_r²SCAN_eV": 0.21}, {"from": "free Ru(C6H6)(chd)'s Ru bonded to 10 C", "eV": {"r²SCAN": -0.76, "RPBE": -0.87, "PBEsol": -0.75}, "initial-state_part_in_r²SCAN_eV": 1.64, "final-state_part_in_r²SCAN_eV": -2.4}], "in_r²SCAN": {"bader_charge_without_and_with_the_hole_e": [0.01, -0.23], "species'_gain_of_bader_electrons_with_the_hole": 0.92, "correction_for_the_hole's_images_already_included_eV": 0.0}}, {"line": "C 1s", "atom": "C2", "which_is": "C in C12H13Ru, bonded to 2 C and Ru, and to Ru of the surface", "atoms_like_it_with_itself": 1, "bond_lengths_ang": {"C": [1.43, 1.45], "Ru": [2.27], "surface Ru": [2.08]}, "height_over_the_clean_face's_outermost_heavy_atom_ang": 1.9, "binding_energy_eV": {"r²SCAN": 284.16, "RPBE": 284.2, "PBEsol": 284.38}, "shifts": [{"from": "free Ru(C6H6)(chd)'s C bonded to H, 2 C and Ru (the mean of 2 such atoms, at 289.70 eV in r²SCAN)", "eV": {"r²SCAN": -0.79, "RPBE": -0.88, "PBEsol": -0.68}, "initial-state_part_in_r²SCAN_eV": 1.89, "final-state_part_in_r²SCAN_eV": -2.68}], "in_r²SCAN": {"bader_charge_without_and_with_the_hole_e": [-0.26, -1.12], "species'_gain_of_bader_electrons_with_the_hole": 0.91, "correction_for_the_hole's_images_already_included_eV": -0.01}}, {"line": "C 1s", "atom": "C3", "which_is": "C in C12H13Ru, bonded to H and 2 C, and to 2 Ru of the surface", "atoms_like_it_with_itself": 1, "bond_lengths_ang": {"H": [1.19], "C": [1.45, 1.48], "surface Ru": [2.16, 2.43]}, "height_over_the_clean_face's_outermost_heavy_atom_ang": 1.9, "binding_energy_eV": {"r²SCAN": 284.71, "RPBE": 284.73, "PBEsol": 284.85}, "shifts": [{"from": "free Ru(C6H6)(chd)'s C bonded to H, 2 C and Ru (the mean of 6 such atoms, at 290.33 eV in r²SCAN, which lie from 290.23 to 290.40)", "eV": {"r²SCAN": -0.88, "RPBE": -0.92, "PBEsol": -0.76}, "initial-state_part_in_r²SCAN_eV": 1.88, "final-state_part_in_r²SCAN_eV": -2.76}], "in_r²SCAN": {"bader_charge_without_and_with_the_hole_e": [-0.24, -1.14], "species'_gain_of_bader_electrons_with_the_hole": 0.93, "correction_for_the_hole's_images_already_included_eV": 0.0}}, {"line": "C 1s", "atom": "C4", "which_is": "C in C12H13Ru, bonded to H and 2 C, and to Ru of the surface", "atoms_like_it_with_itself": 2, "bond_lengths_ang": {"H": [1.09], "C": [1.43, 1.45], "surface Ru": [2.27]}, "height_over_the_clean_face's_outermost_heavy_atom_ang": 2.5, "binding_energy_eV": {"r²SCAN": 284.22, "RPBE": 284.24, "PBEsol": 284.35}, "shifts": [{"from": "free Ru(C6H6)(chd)'s C bonded to H, 2 C and Ru (the mean of 6 such atoms, at 290.33 eV in r²SCAN, which lie from 290.23 to 290.40)", "eV": {"r²SCAN": -1.36, "PBEsol": -1.26}, "initial-state_part_in_r²SCAN_eV": 1.02, "final-state_part_in_r²SCAN_eV": -2.38}], "in_r²SCAN": {"bader_charge_without_and_with_the_hole_e": [-0.1, -1.21], "species'_gain_of_bader_electrons_with_the_hole": 0.88, "range_of_the_like_atoms'_initial-state_shifts_from_this_one_eV": [0.0, 0.11], "correction_for_the_hole's_images_already_included_eV": 0.0}}, {"line": "C 1s", "atom": "C5", "which_is": "C in C12H13Ru, bonded to H, 2 C and Ru, and to Ru of the surface", "atoms_like_it_with_itself": 1, "bond_lengths_ang": {"H": [1.19], "C": [1.42, 1.45], "Ru": [2.09], "surface Ru": [2.2]}, "height_over_the_clean_face's_outermost_heavy_atom_ang": 2.2, "binding_energy_eV": {"r²SCAN": 284.66, "RPBE": 284.68, "PBEsol": 284.8}, "shifts": [{"from": "free Ru(C6H6)(chd)'s C bonded to H, 2 C and Ru (the mean of 2 such atoms, at 289.70 eV in r²SCAN)", "eV": {"r²SCAN": -0.29, "RPBE": -0.4, "PBEsol": -0.26}, "initial-state_part_in_r²SCAN_eV": 2.18, "final-state_part_in_r²SCAN_eV": -2.47}], "in_r²SCAN": {"bader_charge_without_and_with_the_hole_e": [-0.34, -1.22], "species'_gain_of_bader_electrons_with_the_hole": 0.87, "correction_for_the_hole's_images_already_included_eV": -0.01}}, {"line": "C 1s", "atom": "C6", "which_is": "C in C12H13Ru, bonded to H, 2 C and Ru", "atoms_like_it_with_itself": 5, "bond_lengths_ang": {"H": [1.08], "C": [1.43, 1.48], "Ru": [2.24]}, "height_over_the_clean_face's_outermost_heavy_atom_ang": 2.8, "binding_energy_eV": {"r²SCAN": 284.18, "RPBE": 284.22, "PBEsol": 284.33}, "shifts": [{"from": "free Ru(C6H6)(chd)'s C bonded to H, 2 C and Ru (the mean of 6 such atoms, at 290.33 eV in r²SCAN, which lie from 290.23 to 290.40)", "eV": {"RPBE": -1.42, "PBEsol": -1.28}, "initial-state_part_in_r²SCAN_eV": 0.9, "final-state_part_in_r²SCAN_eV": -2.3}], "in_r²SCAN": {"bader_charge_without_and_with_the_hole_e": [-0.15, -1.22], "species'_gain_of_bader_electrons_with_the_hole": 0.82, "range_of_the_like_atoms'_initial-state_shifts_from_this_one_eV": [-0.09, 0.09], "correction_for_the_hole's_images_already_included_eV": -0.01}}, {"line": "C 1s", "atom": "C7", "which_is": "C in C12H13Ru, bonded to 2 H and 2 C", "atoms_like_it_with_itself": 2, "bond_lengths_ang": {"H": [1.09, 1.1], "C": [1.51, 1.53]}, "height_over_the_clean_face's_outermost_heavy_atom_ang": 4.7, "doubt": "With a hole in every cell the work function is under 2 eV, so the species probably draws too many electrons. In one such test, putting the holes twice as far apart cut those by 30%, and the line by 0.11 eV. The hole draws much of an electron from the slab, although it lies over 4 Å above the surface. That state may be weak in a spectrum, whose main line would then lie higher.", "binding_energy_eV": {"r²SCAN": 285.25, "RPBE": 285.28, "PBEsol": 285.29}, "shifts": [{"from": "free Ru(C6H6)(chd)'s C bonded to 2 H and 2 C", "eV": {"r²SCAN": 0.26, "RPBE": 0.14, "PBEsol": 0.24}, "initial-state_part_in_r²SCAN_eV": 1.8, "final-state_part_in_r²SCAN_eV": -1.54}], "in_r²SCAN": {"bader_charge_without_and_with_the_hole_e": [0.09, -1.05], "species'_gain_of_bader_electrons_with_the_hole": 0.82, "correction_for_the_hole's_images_already_included_eV": -0.15}}, {"line": "Ru 3d5/2", "atom": "Ru8", "which_is": "surface Ru bonded to 6 Al and 4 Ru, and to 3 C and Ru of the species", "atoms_like_it_with_itself": 1, "bond_lengths_ang": {"Al": [2.58, 2.59, 2.64, 2.66, 2.81, 2.84], "Ru": [2.95, 3.0, 3.2, 3.24], "species C": [2.14, 2.27, 2.43], "species Ru": [3.01]}, "height_over_the_clean_face's_outermost_heavy_atom_ang": 0.4, "binding_energy_eV": {"r²SCAN": 279.34, "RPBE": 279.36, "PBEsol": 279.34}, "shifts": [{"from": "the substrate's own line", "eV": {"r²SCAN": 0.68, "RPBE": 0.65, "PBEsol": 0.65}, "initial-state_part_in_r²SCAN_eV": 0.67, "final-state_part_in_r²SCAN_eV": 0.01}], "in_r²SCAN": {"bader_charge_without_and_with_the_hole_e": [-1.07, -1.05], "correction_for_the_hole's_images_already_included_eV": 0.0}}, {"line": "Al 2p3/2", "atom": "Al9", "which_is": "surface Al bonded to 6 Ru and 4 Al, and to Ru of the species", "atoms_like_it_with_itself": 2, "bond_lengths_ang": {"Ru": [2.53, 2.53, 2.56, 2.6, 2.64, 2.68], "Al": [2.9, 2.95, 2.96, 2.97], "species Ru": [2.56]}, "height_over_the_clean_face's_outermost_heavy_atom_ang": 0.0, "binding_energy_eV": {"r²SCAN": 71.9, "RPBE": 72.0, "PBEsol": 71.97}, "shifts": [{"from": "the substrate's own line", "eV": {"r²SCAN": 0.29, "RPBE": 0.29, "PBEsol": 0.3}, "initial-state_part_in_r²SCAN_eV": 0.38, "final-state_part_in_r²SCAN_eV": -0.09}], "in_r²SCAN": {"bader_charge_without_and_with_the_hole_e": [1.88, 0.44], "range_of_the_like_atoms'_initial-state_shifts_from_this_one_eV": [0.0, 0.23], "correction_for_the_hole's_images_already_included_eV": 0.0}}, {"line": "Ru 3d5/2", "atom": "Ru10", "which_is": "surface Ru bonded to H, 6 Al and 4 Ru", "atoms_like_it_with_itself": 1, "bond_lengths_ang": {"H": [1.8], "Al": [2.56, 2.57, 2.58, 2.58, 2.6, 2.62], "Ru": [2.95, 2.96, 2.97, 3.03]}, "height_over_the_clean_face's_outermost_heavy_atom_ang": 0.0, "binding_energy_eV": {"r²SCAN": 278.62, "RPBE": 278.65, "PBEsol": 278.63}, "shifts": [{"from": "the substrate's own line", "eV": {"r²SCAN": -0.05, "RPBE": -0.05, "PBEsol": -0.05}, "initial-state_part_in_r²SCAN_eV": 0.06, "final-state_part_in_r²SCAN_eV": -0.11}], "in_r²SCAN": {"bader_charge_without_and_with_the_hole_e": [-1.64, -1.51], "correction_for_the_hole's_images_already_included_eV": 0.0}}, {"line": "Ru 3d5/2", "atom": "Ru11", "which_is": "surface Ru bonded to H, 6 Al and 4 Ru, and to C of the species", "atoms_like_it_with_itself": 3, "bond_lengths_ang": {"H": [1.81], "Al": [2.57, 2.6, 2.61, 2.62, 2.66, 2.72], "Ru": [2.95, 2.98, 3.05, 3.1], "species C": [2.08]}, "height_over_the_clean_face's_outermost_heavy_atom_ang": 0.1, "binding_energy_eV": {"r²SCAN": 279.06, "RPBE": 279.08, "PBEsol": 279.03}, "shifts": [{"from": "the substrate's own line", "eV": {"r²SCAN": 0.39, "RPBE": 0.37, "PBEsol": 0.35}, "initial-state_part_in_r²SCAN_eV": 0.4, "final-state_part_in_r²SCAN_eV": -0.01}], "in_r²SCAN": {"bader_charge_without_and_with_the_hole_e": [-1.26, -1.23], "range_of_the_like_atoms'_initial-state_shifts_from_this_one_eV": [-0.13, 0.04], "correction_for_the_hole's_images_already_included_eV": 0.0}}], "agreement_of_the_functionals": {"shifts_whose_sign_they_agree_on": 11, "shifts_whose_sign_they_disagree_on": 0, "other_shifts_within_0.1_eV_of_zero_in_one_or_more": 1, "their_mean_span": "0.10 eV, or 14% of the shifts' mean size"}, "clean_face's_top_atoms'_binding_energies_in_r²SCAN_eV": ["Ru bonded to 6 Al and 4 Ru, 0.0 Å deep: 278.53", "Al bonded to 6 Ru and 4 Al, 0.0 Å deep: 71.71", "Al bonded to 8 Ru and 6 Al, 2.1 Å deep: 71.68", "Ru bonded to 8 Al and 6 Ru, 2.1 Å deep: 278.81"], "structure": {"about": "In Å, with z along the outward normal. The atoms with lines are numbered, and the rest of the species and the slab's nearest atoms follow.", "cell_ang": [[11.907, 0.0, 0.0], [-5.954, 8.42, 0.0], [0.0, 0.0, 22.0]], "atoms": ["Ru1 0.00 0.00 0.00", "C2 -1.71 -1.47 -0.29", "C3 2.10 2.19 -0.25", "C4 -0.15 2.97 0.32", "C5 -0.42 -2.04 0.03", "C6 1.89 1.02 0.63", "C7 -0.70 -1.71 2.49", "Ru8 0.26 2.38 -1.83", "Al9 -1.27 0.26 -2.21", "Ru10 -5.68 -1.84 -2.17", "Ru11 -2.73 -1.88 -2.05", "C 1.17 3.29 -0.13", "C 0.84 1.08 1.60", "C -0.30 1.84 1.23", "H -0.87 3.77 0.43", "H 1.55 4.31 -0.04", "H 3.24 2.54 -0.29", "H 2.75 0.39 0.81", "H 0.89 0.54 2.53", "H -1.17 1.84 1.87", "C -1.96 -0.88 2.19", "C 0.19 -1.76 1.28", "C -2.07 -0.53 0.72", "H -2.87 -1.42 2.48", "H -1.96 0.04 2.78", "H -0.16 -1.29 3.35", "H -0.97 -2.73 2.78", "H 1.21 -2.13 1.42", "H 0.07 -2.95 -0.57", "H -2.86 0.18 0.48", "H -4.26 -2.22 -1.14", "Ru 0.24 -1.95 -2.08", "Ru 3.20 2.28 -2.10", "Al -4.23 -3.97 -2.29", "Al -1.29 -4.05 -2.30", "Ru 0.25 0.20 -4.24", "Ru -2.72 0.21 -4.28", "Ru -2.71 2.37 -2.20", "Al -7.21 0.22 -2.21", "Al -4.21 0.27 -2.24", "Al -4.24 -1.88 -4.31", "Al -1.22 4.46 -2.25", "Al -4.20 4.42 -2.25", "Al -7.20 -1.88 -4.30", "Al -1.23 -1.90 -4.24", "Al 1.70 0.15 -2.14", "Al 1.71 2.30 -4.24", "Al -1.21 2.31 -4.25", "Ru -8.64 -1.91 -2.21", "Ru -5.71 0.22 -4.31", "Ru -5.71 -4.00 -4.29", "Ru -2.74 -4.00 -4.31", "Ru -5.72 2.31 -2.20"]}, "run_times": ["the ground state of a slab in VASP, in PBEsol and then RPBE and then r²SCAN (91 atoms): 1,354 s on 16 vCPUs (AMD EPYC).", "a core hole of a slab in VASP, in PBEsol and then RPBE and then r²SCAN, 11 runs (91 atoms): 914 to 2,326 s each on 16 vCPUs (AMD EPYC, Intel Xeon)."]}